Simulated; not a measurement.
{"formula": "Pr3WO6(BO3)", "space_group": "P6_3", "property": "effective masses", "method": {"name": "r²SCAN without spin–orbit coupling or phonons, as the bare bands' conductivity masses, averaged over each edge's carriers at 300 K", "program": "Our DFT code and BoltzTraP2 26.3.1"}, "notes": ["A carrier's mass is the harmonic mean over directions.", "The distance to the next band is the least at one k-point, among the states within 0.1 eV of the edge.", "Spin–orbit coupling on its heavy atoms can change the masses markedly.", "Real 4f levels, which are left out, can lie within the gap, and then take the place of a band edge.", "The remaining notes are on the crystal's structure and ground state.", "Pr is calculated as trivalent, with its 4f electrons held in the core, so their moment and levels are left out. Its PAW file is pslibrary's, regenerated with an added f projector that was set by agreement with VASP.", "Pr's filled 4f level can really lie above the anions' bands, and narrow the gap greatly.", "The gap in r²SCAN is usually too narrow, unless a real 4f level lies inside it.", "The ground state's values with spin–orbit coupling are our DFT code's without it, plus the changes that VASP finds in r²SCAN, since our DFT code can't add it with our PAW files that hold 4f electrons in the core."], "caution": "Some of these results are doubtful; see the notes after them.", "structure": {"cell": {"a": 8.774, "c": 5.578}, "sites": [["Pr", "6c", 0.0842, 0.3592, 0], ["W", "2b", "1/3", "2/3", 0.459], ["B", "2a", 0, 0, 0.3431], ["O", "6c", 0.0449, 0.1741, 0.3508], ["O", "6c", 0.1402, 0.6213, 0.2352], ["O", "6c", 0.2013, 0.7285, 0.6604]], "relaxed_in": "r²SCAN", "starting_structure": "a calculated one from the Materials Project"}, "values": {"electron_mass_mₑ": 3.4, "electron_masses_by_direction_mₑ": {"in the ab plane": 5.1, "along c": 2.0}, "electron_density_of_states_mass_mₑ": 3.5, "effective_density_of_conduction_states_at_300_K_per_cm3": 1.7e+20, "conduction_bottom_at": "Γ", "distance_to_the_next_conduction_band_eV": 0.14, "hole_mass_mₑ": 5.3, "hole_masses_by_direction_mₑ": {"in the ab plane": 15, "along c": 2.3}, "hole_density_of_states_mass_mₑ": 12, "effective_density_of_valence_states_at_300_K_per_cm3": 1e+21, "valence_top_at": "M", "distance_to_the_next_valence_band_eV": 0.0}, "ground_state": {"method": "r²SCAN", "program": "our DFT code", "energy_above_hull_meV_per_atom": 0, "magnetic_order_without_4f_moments": "none"}, "notes_on_the_results": {"on_the_method": {"known_error": "We have no test on bands as narrow as its electrons' and holes', whose masses depend strongly on the functional, and whose real carriers often hop as small polarons."}}, "run_times": {"this_property": ["Our DFT code, r²SCAN single point with band energies, 6 runs (28 atoms, 36 k-points): from 12 s (bands at 25 k-points) to 66 s (bands at 320 k-points) on 16 vCPUs (AMD EPYC), summing to 3.4 min.", "Our DFT code, r²SCAN single point with band energies (28 atoms, 36 k-points, bands at 1 k-point): 20 s on 4 vCPUs (AMD EPYC).", "BoltzTraP2, band interpolation and Boltzmann transport (28 atoms, 10 bands, 228 irreducible k-points): 17 s on 4 vCPUs (AMD EPYC).", "Together these used 57 vCPU-minutes."]}}